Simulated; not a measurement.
{"formula": "Zr2V3W", "space_group": "R-3m", "property": "Bader charges", "method": {"name": "r²SCAN, with Bader's analysis of the density", "program": "our DFT code", "known_error": "In our tests on over 100 crystals, our DFT code's and VASP's mean charges of an element differed by 0.01 e in the median, and by about 0.3 e at most, in perchlorates, where our DFT code's match a calculation with all the electrons."}, "notes": ["A Bader charge is not an oxidation state: in a salt it's usually smaller, and in an alloy it also counts how the atoms share the space.", "Our own script averages the atoms' charges, and gives any maximum of the density on a bond between two like atoms of a non-metal or metalloid to those atoms.", "Electrons between the atoms, as in an electride, count as an atom's unless the density has a maximum there.", "The values leave out spin–orbit coupling."], "caution": "The crystal's structure or ground state is in some doubt; see the notes after the results.", "values": {"mean_charges_e": {"Zr": 1.15, "V": -0.12, "W": -1.93}, "mean_basin_volumes_Å3": {"Zr": 15.8, "V": 15.3, "W": 25.1}}, "structure": {"cell": {"a": 5.343, "c": 12.446}, "sites": [["Zr", "6c", 0, 0, 0.3743], ["V", "9d", 0.5, 0, 0.5], ["W", "3a", 0, 0, 0]], "relaxed_in": "r²SCAN", "starting_structure": "a calculated one from the Alexandria database"}, "ground_state": {"method": "r²SCAN", "program": "our DFT code", "energy_above_hull_meV_per_atom": 33, "magnetic_order": "ferrimagnetic"}, "notes_on_the_results": {"notes": ["The remaining notes are on the crystal's structure and ground state.", "DFT often gives a metal weak moments that the real one lacks, so this one's may not be real.", "In its magnetic order, a distortion strains the crystal by up to 0.4%, which is averaged out in the structure that is given."]}, "run_times": {"this_property": ["Our DFT code, r²SCAN single point with Bader charges (6 atoms, 810 k-points, spin-polarised): 45 s on 16 vCPUs (AMD EPYC)."]}}